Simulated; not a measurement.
{"formula": "Na3MnNp2Se6", "space_group": "C2/m", "property": "relaxed structure and formation energy", "method": {"name": "r²SCAN+rVV10", "program": "dft", "known_error": "On compounds of Pa to Cm in our tests, with or without rVV10, it missed over 50 measured formation enthalpies by 0.07 to 0.08 eV per atom and 147 volumes by 2.2% on average. Its competing phases and elements may have used any of our builds."}, "notes": ["A learned potential took the relaxation's first steps, and DFT finished it. No distortion of lower symmetry was looked for, except any that an order of spins or orbitals brings, so the crystal may be unstable against one.", "In our tests the cohesive energies of 22 transition metals missed by 0.4 eV per atom on average, and a compound carries its elements' errors in proportion.", "In our tests the cohesive energies of Th to Cm missed by up to 1 eV per atom.", "A label such as Na1 counts that element's sites, in the structure's order.", "The formation energy is relative to bcc Na, antiferromagnetic δ-Mn (lower in r²SCAN+rVV10 than its usual form), α-Np and trigonal Se.", "Our list of phases has no other structure of this formula, so none was compared.", "A partly filled 5f shell has several states in r²SCAN, and a calculation can end in one that is up to 0.1 eV per atom above the lowest, with another gap and another ranking of the magnetic orders.", "The moments on neptunium are the spins alone, without the orbital moment, which opposes the spin and is usually as large or larger. The real moments on neptunium, and their order, may be quite different, or they may vanish.", "Neptunium has no stable isotope, so this crystal is radioactive.", "r²SCAN+rVV10 can choose the wrong magnetic order, or give one to a crystal that really has none."], "caution": "Some of these results are doubtful; see the notes after them.", "values": {"formation_energy_eV_per_atom": -1.506, "energy_above_hull_meV_per_atom": 9, "cohesive_energy_eV_per_atom": 4.25, "band_gap_eV": 0.55, "gap_is_direct": false, "least_direct_gap_eV": 0.62, "density_g_per_cm3": 5.96, "volume_Å3_per_atom": 24.87, "magnetic_order": "ferromagnetic", "kind_of_order_is_decided_in_this_method": false, "net_moment_μB_per_formula_unit": 12.0, "dimensions_of_bonding": 3, "is_polar": false, "nearest_neighbours_Å": {"Mn–Se": 2.78, "Np–Se": 2.87, "Na–Se": 2.97}, "neighbours": {"Na1": "6 Se (4 at 2.97 and 2 at 3.06 Å) [NaSe₆ octahedron, angles 84 to 96°]", "Na2": "6 Se (2 at 2.97, 2 at 2.98 and 2 at 3.05 Å) [NaSe₆ octahedron, angles 84 to 94°]", "Mn": "6 Se (2 at 2.78 and 4 at 2.79 Å) [MnSe₆ octahedron]", "Np": "6 Se at 2.87 Å [NpSe₆ octahedron, angles 86 to 93°]", "Se1": "1 Mn at 2.78 Å, 2 Np at 2.87 Å and 3 Na (2 at 2.98 and 1 at 3.06 Å)", "Se2": "1 Mn at 2.79 Å, 2 Np at 2.87 Å and 3 Na (2 at 2.97 and 1 at 3.05 Å)"}, "lowest_mixture_of_other_formulas": [{"formula": "Na2NpSe3", "space_group": "C2/m", "share_of_atoms": 0.5, "formation_energy_eV_per_atom": -1.562, "structure_is_from": "Alexandria"}, {"formula": "NaNpSe2", "space_group": "R-3m", "share_of_atoms": 0.333, "formation_energy_eV_per_atom": -1.736, "structure_is_from": "OQMD"}, {"formula": "MnSe", "space_group": "P6_3/mmc", "share_of_atoms": 0.167, "formation_energy_eV_per_atom": -0.93, "structure_is_from": "the Materials Project"}], "energy_above_that_mixture_meV_per_atom": 9}, "structure": {"cell": {"a": 7.095, "b": 12.293, "c": 7.24, "beta": 109.08}, "sites": [["Na", "2a", 0, 0, 0], ["Na", "4g", 0, 0.3327, 0], ["Mn", "2d", 0, 0.5, 0.5], ["Np", "4h", 0, 0.1666, 0.5], ["Se", "4i", 0.2532, 0, 0.7297], ["Se", "8j", 0.2387, 0.3381, 0.7303]], "relaxed_in": "r²SCAN+rVV10", "before_relaxation": {"source": "a calculated one from the Alexandria database", "space_group": "C2/m", "cell": {"a": 7.072, "b": 12.249, "c": 7.376, "beta": 108.64}, "sites": [["Na", "2a", 0, 0, 0], ["Na", "4g", 0, 0.3329, 0], ["Mn", "2d", 0, 0.5, 0.5], ["Np", "4h", 0, 0.1666, 0.5], ["Se", "4i", 0.2481, 0, 0.7257], ["Se", "8j", 0.2386, 0.3365, 0.7254]]}}, "notes_on_the_results": {"notes": ["The hull is built from a list of measured and predicted phases of these elements, in the same method. Most of those were relaxed by a learned potential and then loosely by DFT, which in a few left the potential's cell as it was. Where a further search of such a phase's structure and magnetic order ended lower and lowers the hull, that result counts.", "Through its 6 Se, each Na shares edges with 6 Na, 2 Mn and 4 Np, and corners with 2 Mn and 4 Np. Through its 6 Se, Mn shares edges with 6 Na and 6 Np, and corners with 6 Na. Through its 6 Se, Np shares edges with 6 Na, 3 Mn and 3 Np, and corners with 6 Na.", "The magnetic order is undecided, since the lowest states are too close to rank with confidence.", "The gap depends on the order: in r²SCAN+rVV10 and on the same k-points, another state, with a net moment of 2.0 μB per formula unit, has a gap that is 0.07 eV narrower.", "A distortion to a lower symmetry shifts atoms by up to 0.04 Å, which is averaged out in the structure that is given. Before that averaging, half of Np has 6 Se at 2.90 Å and half has 6 Se at 2.84 Å.", "The band gap is indirect, from a point near k = (0.33, 1, 0) to a point near k = (0.41, 0.04, −0.42). Both edges of the gap belong to the majority spin. The least direct gap within one spin lies at a point near k = (0.33, 1, 0.05). r²SCAN puts the filled 5f levels of neptunium too high and the empty ones too low, so the real gap may be much wider than r²SCAN's. Here k is in the reciprocal axes of the conventional cell.", "Its bands and formation energy have no values with spin–orbit coupling, since the further runs for that didn't find the crystal's gap again, even without the coupling. In r²SCAN+rVV10 their gaps are 0.21 eV with it and none without it, on their own k-mesh."]}, "run_times": {"relaxation_and_ground_state": ["The learned potential PET-OMat, first guess at the structure, which DFT may not use (12 atoms): 11 s on 4 vCPUs (AMD EPYC).", "r²SCAN+rVV10 single point (12 atoms, 36 k-points, spin-polarised): 2.3 min on 4 vCPUs (Intel Xeon).", "r²SCAN+rVV10 single point, 26 runs (spin-polarised): from 19 s (12 atoms, 5×5×5 k-mesh, light settings) to 21 min (24 atoms, 90 k-points, light settings) on 16 vCPUs (Intel Xeon), summing to 92 min.", "r²SCAN+rVV10 single point (24 atoms, 90 k-points, spin-polarised): 23 min on 32 vCPUs (Intel Xeon).", "r²SCAN+rVV10 relaxation, 6 runs (spin-polarised): from 8.3 min (12 atoms, 135 k-points, 6 steps) to 27 min (12 atoms, 4×4×4 k-mesh, 8 steps) on 16 vCPUs (Intel Xeon), summing to 79 min.", "r²SCAN+rVV10 relaxation, 3 runs (spin-polarised): from 7.5 min (12 atoms, 135 k-points, 4 steps) to 33 min (24 atoms, 32 k-points, 6 steps) on 32 vCPUs (Intel Xeon), summing to 52 min.", "r²SCAN+rVV10 relaxation, with its SCF unconverged, 4 runs (spin-polarised): from 3.9 min (12 atoms, 4×4×4 k-mesh) to 11 min (12 atoms, 180 k-points) on 16 vCPUs (Intel Xeon), summing to 26 min.", "r²SCAN+rVV10 single point, with its SCF unconverged (24 atoms, 90 k-points, spin-polarised): 22 min on 16 vCPUs (Intel Xeon).", "r²SCAN+rVV10 single point with band energies, 4 runs (12 atoms, spin-polarised): from 73 s (36 k-points, bands at 20 k-points) to 6.3 min (180 k-points, bands at 69 k-points) on 16 vCPUs (Intel Xeon), summing to 15 min.", "r²SCAN+rVV10+SOC single point with band energies, 2 runs (12 atoms, 36 k-points): 4.9 min (bands at 20 k-points) and 42 min (with a search for the band edges over many further k-points) on 16 vCPUs.", "Together these used 115 vCPU-hours."]}}